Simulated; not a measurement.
{"formula": "NiWO4", "space_group": "P2/c", "property": "an insulator's band gap by Slater's half-occupation idea, a semilocal stand-in for GW", "method": {"name": "the DFT-1/2 method, starting from the crystal as relaxed in r²SCAN+U (U = 2.4 eV on Ni and 3 eV on W)", "program": "VASP 6.6.1; Quantum ESPRESSO 7.5 for the free atoms' tabulated potentials", "run_in": "PBEsol-1/2", "in_general": "Ferreira, Marques and Teles's method (2008) adds to PBEsol the change in an atom's potential on losing half an electron, cut off to give the widest gap. It is self-consistent, without spin–orbit coupling. Against Tran and Blaha's measured gaps (2017), ours average 0.3 eV too wide for 32 semiconductors (at worst 1.0), and too narrow for five wide-gap oxides (0.5), seven wide-gap halides (1.0), and copper(I) oxide and halides (0.9). Quantum ESPRESSO's atomic code gives that change in the potential, and VASP the levels. Our own scripts trim the change, add it to the PAW data, choose the shells and radii, and find the band edges.", "caveats": ["The method is poor for magnets. In our tests the gaps of Fe₂O₃, MnO and NiO lay 0.6, 1.6 and 3.3 eV under the measured ones, Cr₂O₃'s wasn't widened, and CoO's and EuO's stayed closed. Both spins have the same correction here, but Doumont, Tran and Blaha (2019) did little better on the first five with one that depends on the spin. It can also err the other way: ferromagnetic GdN got a least direct gap of 1.9 eV, for a measured optical gap of 0.9 (Trodahl et al., 2007).", "Its base functional and its rule for d shells were kept here partly because the alternatives overshot measured gaps further, and this crystal may have been among those compared."]}, "notes": ["The method is poor for magnets. In our tests the gaps of Fe₂O₃, MnO and NiO lay 0.6, 1.6 and 3.3 eV under the measured ones, Cr₂O₃'s wasn't widened, and CoO's and EuO's stayed closed. Both spins have the same correction here, but Doumont, Tran and Blaha (2019) did little better on the first five with one that depends on the spin. It can also err the other way: ferromagnetic GdN got a least direct gap of 1.9 eV, for a measured optical gap of 0.9 (Trodahl et al., 2007)."], "caution": "Some of these results are doubtful; see the notes after them.", "values": {"band_gap_in_PBEsol-1/2_in_eV": 1.29, "excess_of_the_least_direct_gap_over_the_band_gap_in_PBEsol-1/2_in_eV": 0.06}, "structure": {"cell": {"a": 4.611, "b": 5.674, "c": 4.918, "beta": 89.97}, "sites": [["Ni", "2e", 0, 0.1581, 0.25], ["W", "2f", 0.5, 0.6799, 0.25], ["O", "4g", 0.2421, 0.1227, 0.5967], ["O", "4g", 0.2809, 0.392, 0.068]], "relaxed_in": "r²SCAN+U (U = 2.4 eV on Ni and 3 eV on W)", "starting_structure": "a measured one from the Crystallography Open Database"}, "notes_on_the_results": {"notes": ["Band gap in PBEsol-1/2, by VASP, on the structure and in the magnetic order that r²SCAN+U gave: 1.29 eV, indirect. The least direct gap is 1.35 eV. That is in the zone of the magnetic cell, which is twice as large as the crystal's primitive cell and folds its bands.", "In plain PBEsol, the valence top's projection on the atoms' orbitals is 78% Ni d and 20% O p. O 2p came to hold a quarter of it once another shell had been corrected. Half an electron was taken from each of Ni 3d and O 2p.", "The radii were scanned on a coarser k-mesh, where plain PBEsol gives a gap of 0.98 eV. With Ni 3d's potential cut off at 1.57, 1.84 and 2.15 Å, the gap is 1.28, 1.29 and 1.28 eV, against 1.01 without it, so 1.86 Å was taken, at the peak of a curve through those. With O 2p's potential cut off at 1.03, 1.20 and 1.40 Å, the gap is 1.24, 1.29 and 1.24 eV, against 0.78 without it, so 1.20 Å was taken.", "With the correction, the projection is 80% Ni d and 18% O p at the valence top, and 71% Ni d, 14% O p and 12% W d at the conduction bottom. Both edges have much Ni d in them. The correction lowers all of a shell's orbitals alike, so the method is unreliable for such a gap.", "Band gap in r²SCAN+U itself, by our DFT code in the ground state: 3.14 eV, indirect.", "Moments within atomic spheres in PBEsol-1/2: Ni 1.53 μB (r²SCAN+U has 1.70)."], "on_the_method": {"caveats": ["With the correction, the projection is 80% Ni d and 18% O p at the valence top, and 71% Ni d, 14% O p and 12% W d at the conduction bottom. Both edges have much Ni d in them. The correction lowers all of a shell's orbitals alike, so the method is unreliable for such a gap."]}}, "run_times": {"this_calculation": ["VASP, PBEsol-1/2 ground state and band-edge search, with the coarser runs that choose the correction (24 atoms, 36 k-points, spin-polarised): 2.2 h on 16 vCPUs (AMD EPYC)."]}}